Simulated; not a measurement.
{"formula": "Zn2In2S5", "space_group": "P6_3mc", "property": "band gap under pressure", "method": {"name": "r²SCAN+rVV10, from cells of slightly less and more volume with the shape and atoms relaxed, at 0 K", "program": "dft", "known_error": "In our tests of r²SCAN on nine mostly stiff crystals without moments, the gap's dE/d ln V was on average 1.0 eV from the measured one and its dE/dP 7 meV per GPa, though a soft crystal's error per GPa can be many times that."}, "notes": ["Its molecules, chains or layers are only weakly bound to one another, so the modulus, and any slope per GPa, is rough."], "caution": "The crystal's structure or ground state is in some doubt; see the notes after the results.", "structure": {"cell": {"a": 3.864, "c": 30.315}, "sites": [["Zn", "2b", "1/3", "2/3", 0], ["Zn", "2b", "1/3", "2/3", 0.2538], ["In", "2a", 0, 0, 0.3763], ["In", "2b", "1/3", "2/3", 0.6433], ["S", "2b", "1/3", "2/3", 0.1096], ["S", "2b", "1/3", "2/3", 0.3273], ["S", "2b", "1/3", "2/3", 0.5207], ["S", "2b", "1/3", "2/3", 0.7255], ["S", "2b", "1/3", "2/3", 0.919]], "relaxed_in": "r²SCAN+rVV10", "starting_structure": "a calculated one from the Materials Project"}, "values": {"gap_slope_with_pressure_meV_per_GPa": 95.5, "gap_slope_with_log_volume_eV": -6.0, "least_direct_gap_slope_with_log_volume_eV": -6.0, "hydrostatic_bulk_modulus_GPa": 62.8}, "ground_state": {"method": "r²SCAN+rVV10", "program": "dft", "energy_above_hull_meV_per_atom": 85, "band_gap_eV": 0.38, "magnetic_order": "none"}, "notes_on_the_results": {"notes": ["With 1% less and more volume (steps of 0.01 in ln V), and the shape and atoms relaxed, the pressure changes by +0.65 and −0.61 GPa, which is a bulk modulus of 62.8 GPa. Each 1% of volume changes a by 0.29% and c by 0.42%.", "The r²SCAN+rVV10 gap changes by +59 meV when squeezed and by −61 meV when stretched, so dE/d ln V is −6.00 eV and dE/dP is 95.5 meV per GPa.", "The gap stays direct, so the least direct gap has nearly the same slope.", "The remaining notes are on the crystal's structure and ground state.", "In r²SCAN+rVV10, a gap as narrow as this crystal's is often half the real one, or less."]}, "run_times": {"this_property": ["r²SCAN+rVV10 relaxation in a fixed cell, 5 runs (18 atoms, 200 k-points): from 20 s (1 step) to 47 s (6 steps) on 16 vCPUs (AMD EPYC), summing to 2.7 min.", "r²SCAN+rVV10 single point with band energies, 3 runs (18 atoms, 64 k-points, bands at 19 k-points): 10 to 11 s each on 16 vCPUs (AMD EPYC), summing to 31 s.", "Together these used 52 vCPU-minutes."]}}